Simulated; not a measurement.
{"formula": "BaSnF4", "space_group": "R-3m", "property": "refractive index and optical absorption", "method": {"name": "r²SCAN by independent particles, moved to HSE06's gap, without excitons, local fields, phonons or spin–orbit coupling", "program": "dft", "known_error": "In our tests on 54 crystals with direct gaps over 1.2 eV, it missed the refractive index measured below the gap by 3% on average, while Abbe numbers were about a quarter too high, and absorption near the edge was often only half the measured."}, "notes": ["The onsets rest on HSE06's gap, which is too narrow in such halides, and leave out excitons, which lower a real edge and so take back part of that error. In our tests on five, that gap lay from 1.5 eV under the measured edge of absorption to 0.3 above it.", "Coordinates of k are in the reciprocal axes of the conventional cell.", "The remaining notes are on the crystal's structure and ground state.", "The gap of a halide in r²SCAN is typically 25 to 35% too narrow, by our tests."], "caution": "The crystal's structure or ground state is in some doubt; see the notes after the results.", "values": {"refractive_index_at_long_wavelengths": 1.71, "electronic_permittivity": 2.93, "refractive_index_at_589_nm": 1.74, "refractive_index_at_589_nm_by_polarisation": {"across c": 1.75, "along c": 1.73}, "birefringence_at_long_wavelengths": 0.011, "birefringence_at_589_nm": 0.016, "abbe_number": 30, "onset_of_direct_absorption_at_1_per_μm_eV": 5.12, "onset_above_band_gap_eV": 0.24, "onset_of_direct_absorption_at_10_per_μm_eV": 5.21, "direct_absorption_at_589_nm_per_μm": 0, "efficiency_of_an_ideal_solar_cell_0.5_μm_thick_by_direct_absorption_percent": 0.0}, "structure": {"cell": {"a": 4.273, "c": 20.582}, "sites": [["Ba", "3a", 0, 0, 0], ["Sn", "3b", 0, 0, 0.5], ["F", "6c", 0, 0, 0.1303], ["F", "6c", 0, 0, 0.3794]], "relaxed_in": "r²SCAN", "starting_structure": "a calculated one from the Materials Project"}, "ground_state": {"method": "r²SCAN", "program": "dft", "energy_above_hull_meV_per_atom": 128, "magnetic_order": "none"}, "notes_on_the_results": {"notes": ["Every transition is moved up by 0.84 eV, which makes the least direct gap 5.12 eV, as in HSE06. The band gap in HSE06 is 4.88 eV, and without phonons nothing is absorbed between the two.", "The transition across r²SCAN's least direct gap, at the zone-boundary point k = (0.5, 0, 0.5), is allowed: its Kane energy 2|p|²/m is 2.00 eV, as a mean over polarisations (2.8 across c and 0.39 along c).", "The polarisations' onsets lie close together: their spread, from where one reaches 1 per μm to where all do, is 0.02 eV.", "Up to 12 eV, the mean ε₂, smoothed by 0.1 eV, has peaks of 3.2 at 5.7 eV, 3.9 at 6.7 eV, 3.1 at 8.2 eV and 2.5 at 10.0 eV.", "The remaining notes are on the crystal's structure and ground state.", "The crystal lies 128 meV per atom above another structure of this formula, one from the Materials Project in space group P4/nmm."]}, "run_times": {"this_property": ["HSE06 single point with band energies (6 atoms, 49 k-points, bands at 5 k-points): 13 s on 16 vCPUs (Intel Xeon).", "r²SCAN single point with independent-particle optics (6 atoms, 196 k-points, 54 bands, k·p interpolation between the k-points): 29 s on 4 vCPUs (Intel Xeon).", "r²SCAN single point with independent-particle optics (6 atoms, 196 k-points, 1 k-point for the optics, 18 empty bands): 10 s on 4 vCPUs (Intel Xeon).", "Together these used 6.1 vCPU-minutes."]}}